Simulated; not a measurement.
{"formula": "Na3Sn2ClF6", "space_group": "R-3c", "property": "dielectric response", "method": {"name": "r²SCAN perturbation theory, at 0 K", "program": "dft", "known_error": "In our tests against measurements, in r²SCAN, electronic permittivities of main-group and closed-shell compounds were typically 4% too high (65 crystals), and static ones under 20 were 4% off (85, mostly measured at room temperature)."}, "notes": ["The indices and the reflectance, at normal incidence, hold well below the gap and above the vibrations, and the polarisability is by Clausius and Mossotti's relation. A single permittivity is a mean over directions, and the single index and the reflectance follow from the mean electronic permittivity. The principal indices are listed lowest first, and the birefringence is their spread.", "Tensors have x along a and y in the plane of a and b, and a Born tensor is that of the atom at its site's listed position, with a row for each direction of the field. An element's sites are numbered in the structure's order.", "The listed frequencies are harmonic, at Γ and transverse, with each degenerate set given once. Stability away from Γ wasn't calculated.", "The values leave out spin–orbit coupling.", "The remaining notes are on the crystal's structure and ground state.", "The gap of a halide in r²SCAN is typically 25 to 35% too narrow, by our tests."], "values": {"static_permittivity": 10.9, "electronic_permittivity": 2.86, "ionic_permittivity": 8.06, "refractive_index": 1.69, "principal_refractive_indices": [1.566, 1.752, 1.752], "birefringence": 0.186, "reflectance_below_the_gap": 0.066, "electronic_polarisability_Å3_per_formula_unit": 18.6, "static_permittivity_tensor": [[13.3, 0, 0], [0, 13.3, 0], [0, 0, 6.15]], "electronic_permittivity_tensor": [[3.07, 0, 0], [0, 3.07, 0], [0, 0, 2.45]], "born_charges_e": [{"site": "Na1", "mean": 1.21, "tensor": [[1.18, -0.1, 0], [0.1, 1.18, 0], [0, 0, 1.28]]}, {"site": "Na2", "mean": 1.1, "tensor": [[0.98, -0.05, 0], [0.05, 0.98, 0], [0, 0, 1.33]]}, {"site": "Sn", "mean": 2.54, "tensor": [[2.5, -0.02, 0], [0.02, 2.5, 0], [0, 0, 2.63]]}, {"site": "Cl", "mean": -1.57, "tensor": [[-1.95, 0, 0], [0, -1.95, 0], [0, 0, -0.82]]}, {"site": "F", "mean": -1.15, "tensor": [[-0.88, -0.33, 0.52], [-0.3, -1.19, 0.55], [0.3, 0.36, -1.4]]}], "infrared_active_frequencies_cm-1": [28, 61, 118, 121, 131, 140, 171, 173, 194, 224, 227, 228, 253, 262, 262, 406, 408, 440], "permittivity_that_each_adds": [0.03, 5.22, 0.15, 0.21, 0.01, 0.11, 0.12, 0.2, 0.51, 0.16, 0.05, 0.17, 0.24, 0.13, 0.15, 0.41, 0.0, 0.21], "other_optical_frequencies_cm-1": [51, 60, 69, 72, 102, 106, 125, 137, 137, 140, 165, 172, 187, 196, 196, 197, 209, 232, 259, 260, 278, 280, 298, 391, 393, 499, 503, 505], "highest_polar_longitudinal_frequency_cm-1": 509}, "structure": {"cell": {"a": 5.722, "c": 42.993}, "sites": [["Na", "6b", 0, 0, 0], ["Na", "12c", 0, 0, 0.1844], ["Sn", "12c", 0, 0, 0.1081], ["Cl", "6a", 0, 0, 0.25], ["F", "36f", 0.0434, 0.418, 0.3069]], "relaxed_in": "r²SCAN", "starting_structure": "a calculated one from the Materials Cloud three-dimensional crystals database, as copied in the data set Massive Atomic Diversity"}, "ground_state": {"method": "r²SCAN", "program": "dft", "energy_above_hull_meV_per_atom": 0, "magnetic_order": "none"}, "notes_on_the_results": {"notes": ["Of the 8.06 that the ions add to the mean permittivity, 5.22 comes from the vibration at 61 cm⁻¹ (kinetic energy 82% Cl and 12% F). The polar vibrations' mean frequency, weighted by what each adds and taken over inverse squares, is 74 cm⁻¹.", "The lowest optical vibration's kinetic energy is 56% Sn, 27% F and 16% Na, and the highest one's 86% F and 13% Sn.", "The structure's symmetry forbids piezoelectricity."]}, "run_times": {"this_property": ["r²SCAN DFPT Γ-point phonons, permittivity and Born charges with their ground state (24 atoms, 32 k-points, further k-points of its own for the field's response): 70 s on 16 vCPUs (AMD EPYC)."]}}